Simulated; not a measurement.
{"formula": "CrMnCoGa", "space_group": "F-43m", "property": "optical response and colour of a metal", "method": {"name": "r²SCAN", "program": "dft", "known_error": "In our tests on 21 metals, its reflectance near 633 nm missed the measured one by 4 percentage points in the median, but by 19 to 28 in copper, TiN and AuAl₂, and in an earlier test by 38 in VN."}, "notes": ["The spectrum is that of independent particles, without local fields or spin–orbit coupling. The free electrons' damping isn't calculated, but taken as 0.1 eV. The transitions between bands are smeared by 0.1 eV, and their lifetimes, which would smooth peaks and dips, are left out.", "A reflectance is a flat surface's at normal incidence, and the colour is that of its mirror reflection in daylight. They and ε are means over polarisations. The film is free-standing and has that mean ε, and the sunlight is AM1.5G. The sphere is far smaller than the wavelength, and a value for a range is a mean over photon energy. The dip is the lowest clear local minimum from 390 to 750 nm, and its place is only rough.", "These are the figures of the magnetic order that is given, and can change much with that order. The plasma energy and colour can be far off if the moments are false.", "The lowest plasmon is taken as the first energy at which ε₁ rises through zero with an ε₂ under 2, or under 5 if that zero is sharp. The strongest peak of energy loss can lie far higher.", "The remaining notes are on the crystal's structure and ground state.", "r²SCAN can give a metal moments that are too large, or that the real one lacks, and can choose the wrong order."], "values": {"unscreened_plasma_energy_of_free_electrons_eV": 4.32, "lowest_plasmon_eV": 5.67, "interband_onset_eV": null, "reflectance_percent": {"450 nm": 45, "550 nm": 52, "633 nm": 46, "650 nm": 46}, "permittivity_at_633_nm": {"ε1": 12, "ε2": 17}, "dip_in_reflectance": {"wavelength_nm": 450, "reflectance_percent": 45}, "interband_ε2": {"0.5 eV": 14, "0.75 eV": 4.2, "1 eV": 5.6, "1.25 eV": 11, "1.5 eV": 16, "2 eV": 17, "3 eV": 21, "5 eV": 6.6}, "colour_CIELAB": {"L*": 76, "a*": -5, "b*": 4, "C*": 6}, "sunlight_absorbed_by_an_opaque_piece_percent": 51, "daylight_through_a_10_nm_film_percent": 21, "absorption_of_a_small_sphere_in_water_um2_per_um3": {"400 to 700 nm": 9.7, "700 to 1350 nm": 4.8}, "mean_interband_ε2_from_800_to_2500_nm": 8.7}, "structure": {"cell": {"a": 5.902}, "sites": [["Cr", "4a", 0, 0, 0], ["Mn", "4c", 0.25, 0.25, 0.25], ["Co", "4b", 0.5, 0.5, 0.5], ["Ga", "4d", 0.75, 0.75, 0.75]], "relaxed_in": "r²SCAN", "starting_structure": "a calculated one from the Alexandria database"}, "ground_state": {"method": "r²SCAN", "program": "dft", "energy_above_hull_meV_per_atom": 0, "magnetic_order": "ferrimagnetic"}, "notes_on_the_results": {"notes": ["The mean ε₁ first rises through zero at 0.92 eV, but with an ε₂ of 7.1 that is too damped to count as a plasmon. The lowest zero that is sharp, or has little loss, is the plasmon at 5.67 eV.", "Up to 8 eV, the mean ε₂ of the transitions between bands has local peaks of 24 at 2.3 eV, 24 at 3.2 eV and 8.4 at 6.2 eV. It is already over 1 at 0.3 eV, the lowest energy that is looked at, so no onset is given. A clear window, in which it stays under 1 just above the plasmon, is looked for only where the plasmon lies under 5 eV.", "Between 0.5 and 5 eV, a small sphere of it in water absorbs with its most prominent peak at 0.88 eV, where its cross-section for each volume is 13 μm² per μm³ and ε is −2.7 + 7.2i. By 5 eV that cross-section has risen further, to 82. The sphere's plasmon needs ε₁ near −3.5 and a small ε₂."]}, "run_times": {"this_property": ["r²SCAN single point with independent-particle optics (4 atoms, 16×16×16 k-mesh, 63 bands, k·p interpolation between the k-points, spin-polarised): 89 s on 4 vCPUs (AMD EPYC)."]}}